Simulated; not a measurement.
{"formula": "InSnBi2", "space_group": "P4/mmm", "property": "optical response and colour of a metal", "method": {"name": "r²SCAN+rVV10", "program": "dft", "known_error": "In our tests on 21 metals, its reflectance near 633 nm missed the measured one by 4 percentage points in the median, but by 19 to 28 in copper, TiN and AuAl₂, and in an earlier test by 38 in VN."}, "notes": ["The spectrum is that of independent particles, without local fields or spin–orbit coupling. The free electrons' damping isn't calculated, but taken as 0.1 eV. The transitions between bands are smeared by 0.1 eV, and their lifetimes, which would smooth peaks and dips, are left out.", "A reflectance is a flat surface's at normal incidence, and the colour is that of its mirror reflection in daylight. They and ε are means over polarisations. The film is free-standing and has that mean ε, and the sunlight is AM1.5G. The sphere is far smaller than the wavelength, and a value for a range is a mean over photon energy. The dip is the lowest clear local minimum from 390 to 750 nm, and its place is only rough.", "The lowest plasmon is taken as the first energy at which ε₁ rises through zero with an ε₂ under 2, or under 5 if that zero is sharp. The strongest peak of energy loss can lie far higher. Over 8 eV ε₁ often grazes zero, so the plasmon can be many eV wide, and another zero could have counted. Its energy hasn't been tested against measurement."], "caution": "The crystal's structure or ground state is in some doubt; see the notes after the results.", "values": {"unscreened_plasma_energy_of_free_electrons_eV": 8.58, "polarisation_of_plasmon_and_onset": "none, as they are those of the mean ε", "lowest_plasmon_eV": 13.51, "interband_onset_eV": null, "reflectance_percent": {"450 nm": 81, "550 nm": 77, "633 nm": 80, "650 nm": 81}, "permittivity_at_633_nm": {"ε1": -28, "ε2": 25}, "dip_in_reflectance": {"wavelength_nm": 550, "reflectance_percent": 77}, "interband_ε2": {"0.5 eV": 124, "0.75 eV": 62, "1 eV": 39, "1.25 eV": 39, "1.5 eV": 35, "2 eV": 24, "3 eV": 10, "5 eV": 2.7}, "plasmonic_quality_−ε1/ε2_at_633_nm": 1.1, "colour_CIELAB": {"L*": 91, "a*": 2, "b*": -2, "C*": 3}, "sunlight_absorbed_by_an_opaque_piece_percent": 17, "daylight_through_a_10_nm_film_percent": 12, "width_of_hyperbolic_range_eV": 0.0, "absorption_of_a_small_sphere_in_water_um2_per_um3": {"400 to 700 nm": 6.4, "700 to 1350 nm": 1.8}, "mean_interband_ε2_from_800_to_2500_nm": 52}, "structure": {"cell": {"a": 5.382, "c": 3.949}, "sites": [["In", "1a", 0, 0, 0], ["Sn", "1c", 0.5, 0.5, 0], ["Bi", "2e", 0, 0.5, 0.5]], "relaxed_in": "r²SCAN+rVV10", "starting_structure": "a calculated one from the Alexandria database"}, "ground_state": {"method": "r²SCAN+rVV10", "program": "dft", "energy_above_hull_meV_per_atom": 161, "magnetic_order": "none"}, "notes_on_the_results": {"notes": ["With the transitions between bands, the lowest plasmon lies at 13.51 eV, where the mean ε₁ rises through zero and ε₂, with the free electrons' part, is 0.32.", "The mean ε₂ of the transitions between bands is already over 1 at 0.3 eV, the lowest energy that is looked at, so no onset is given. A clear window, in which it stays under 1 just above the plasmon, is looked for only where the plasmon lies under 5 eV.", "At 633 nm, depending on the polarisation, it reflects 81% across c and 78% along c, a contrast of 2 points by the unrounded values.", "The absorption of a small sphere of it in water has no strong, clear peak between 0.5 and 5 eV, but rises to 113 μm² per μm³ by 5 eV. The sphere's plasmon needs ε₁ near −3.5 and a small ε₂.", "The remaining notes are on the crystal's structure and ground state.", "The crystal's relaxation moved far from the starting structure."]}, "run_times": {"this_property": ["r²SCAN+rVV10 single point with independent-particle optics (4 atoms, 504 k-points, 252-point k-mesh for the optics, 62 bands, k·p interpolation between the k-points): 56 s on 4 vCPUs (Intel Xeon)."]}}